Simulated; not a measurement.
{"formula": "Nb4VRu5", "space_group": "P4/mmm", "property": "electric field gradients and quadrupole couplings", "method": {"name": "r²SCAN", "program": "dft", "known_error": "In our tests on 74 crystals, 83 quadrupole couplings of various elements lay typically 10% from the measured ones, and within 25% four times in five, though small ones can be far off."}, "notes": ["The gradients are for atoms at rest. Vzz is the tensor's principal value of largest size. A coupling is the size of eQVzz/h, for the isotope's tabulated quadrupole moment Q (Stone, IAEA, INDC(NDS)-0833, 2021). A site's number counts its element's sites in the structure's order."], "caution": "Some of these results are doubtful; see the notes after them.", "structure": {"cell": {"a": 3.01, "c": 16.919}, "sites": [["Nb", "2g", 0, 0, 0.1941], ["Nb", "2g", 0, 0, 0.3985], ["V", "1a", 0, 0, 0], ["Ru", "1d", 0.5, 0.5, 0.5], ["Ru", "2h", 0.5, 0.5, 0.0843], ["Ru", "2h", 0.5, 0.5, 0.3034]], "relaxed_in": "r²SCAN", "starting_structure": "a calculated one from the Alexandria database"}, "values": {"sites": {"Nb1": {"Vzz_1e21_V_per_m2": -0.56, "asymmetry": 0.0, "Vzz_axis": "along c", "isotope": "93Nb", "quadrupole_coupling_size_MHz": 4.34, "highest_NQR_line_MHz": 0.723}, "Nb2": {"Vzz_1e21_V_per_m2": 0.66, "asymmetry": 0.0, "Vzz_axis": "along c", "isotope": "93Nb", "quadrupole_coupling_size_MHz": 5.08, "highest_NQR_line_MHz": 0.846}, "V": {"Vzz_1e21_V_per_m2": 0.83, "asymmetry": 0.0, "isotope": "51V", "quadrupole_coupling_size_MHz": 1.04, "highest_NQR_line_MHz": 0.224}, "Ru1": {"Vzz_1e21_V_per_m2": 4.43, "asymmetry": 0.0, "isotope": "101Ru", "quadrupole_coupling_size_MHz": 49.3, "highest_NQR_line_MHz": 14.8}, "Ru2": {"Vzz_1e21_V_per_m2": -4.14, "asymmetry": 0.0, "isotope": "101Ru", "quadrupole_coupling_size_MHz": 46.1, "highest_NQR_line_MHz": 13.8}, "Ru3": {"Vzz_1e21_V_per_m2": 4.31, "asymmetry": 0.0, "isotope": "101Ru", "quadrupole_coupling_size_MHz": 47.9, "highest_NQR_line_MHz": 14.4}}}, "ground_state": {"method": "r²SCAN", "program": "dft", "energy_above_hull_meV_per_atom": 67, "magnetic_order": "none"}, "notes_on_the_results": {"notes": ["At Nb1, a coarser mesh of k-points changes the gradient by 6%.", "By Löwdin's projections, Nb1's d orbitals hold 4.18 electrons, and dxy + dx²−y² − (dxz + dyz)/2 − dz² is +0.03, with z along the axis of Vzz; Nb2's d orbitals hold 4.15 electrons, and dxy + dx²−y² − (dxz + dyz)/2 − dz² is +0.04, with z along the axis of Vzz. These counts move charge from anions to cations, so they compare only between sites with like neighbours, and to about 0.03 electron. A positive imbalance makes Vzz more positive, but uneven p orbitals, which aren't counted, often outweigh it.", "At V, Ru1, Ru2 and Ru3, a coarser mesh of k-points may change the gradient by up to a quarter, or by 0.04 × 10²¹ V/m² where it is small."]}, "run_times": {"this_property": ["r²SCAN single point with electric field gradients, 2 runs (10 atoms): 22 s (1,350 k-points) and 29 s (2,646 k-points) on 16 vCPUs (AMD EPYC).", "r²SCAN single point (10 atoms, 576 k-points): 30 s on 4 vCPUs (AMD EPYC).", "Together these used 16 vCPU-minutes."]}}